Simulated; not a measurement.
{"material": "amorphous Ti₂Y₂O₇ on Ge₇Sn", "family": "amorphous insulators on silicon, germanium and other cubic channels", "design": {"channel": "Ge7Sn", "host": "Y", "guest": "Ti", "share": 0.5, "nitrogen": 0}, "what": "one periodic stack of amorphous Ti₂Y₂O₇ and Ge₇Sn(001), with two interfaces", "formula": "Sn12Ti24Y24Ge76O100", "method": "A stack is periodic, with two abrupt interfaces on Ge₇Sn(001), and has no native oxide, interlayer, hydrogen or fixed charge. The insulator has just enough extra anions to take the electrons of the faces' cut bonds. The channel is an unstrained, ordered cell of eight atoms, and not a random alloy. The insulator was melted and quenched between the faces by the learned potential PET-MAD, with every mass set to 25 u, under restraints that keep the channel whole, its back bonds free of anions, the anions apart and the film unpolarised. Then r²SCAN relaxed it for up to about eight steps at one k-point, with the channel's inner planes held, and lined up the two sides by the potentials at their atoms. The insulator's edges are medians over 6 cells of the glass alone, which PET-MAD quenched and r²SCAN relaxed. They are from PBE0 with 1/ε∞ of exact exchange, in one snapshot of PET-MAD's zero-point and 300 K vibrations. The channel's edges are HSE06's at r²SCAN's lattice, with the valence edge raised as spin–orbit coupling raises r²SCAN's. The code is our DFT code, but for the channel's lattice and spin–orbit shift and the glass's ε∞, which are VASP's.", "check_against_measurements": {"summary": "This method failed its check, against internal photoemission from one group on 12 channels and photoemission from seven groups on silicon. Between channels, a change in the insulator's conduction edge over the channel's valence edge was 0.68 eV off (root mean square), where 0.5 was allowed and predicting no change gives 0.70. A change of insulator was 0.69 eV off for electrons, against 0.64, and 0.87 for holes, against 0.92. Without silica, both were about twice as far off as predicting no change. Against internal photoemission, the conduction edges of insulators other than silica lay 0.5 eV too low on silicon, on average, and 0.5 eV too high on germanium. Barriers for holes were 0.7 eV too high on average, and Al₂O₃'s and HfO₂'s on silicon 0.9 to 2.3 eV too high. Nine of the alloy channels weren't compared, SiGe among them. The channel's gap, which the barrier for electrons subtracts, is unchecked, as are the density, the permittivity and the bonds.", "properties": {}}, "caveats": ["The potential feels no long-range field, and it sets where the ions near the interface end up, and so the interface's dipole. Melting eight pairs again in r²SCAN moved their mean barriers by up to 0.7 eV, and the standard errors leave that out.", "A stack has a gap if r²SCAN gives it over 0.3 eV at its one k-point. The others are averaged in, and the mean is unsound if they are the majority.", "By our own rule, a cell is partly crystallised if its cations' strongest Bragg peak is over half a perfect crystal's. Glassy ones have 0.15 to 0.4 of it, and some lie between.", "The hybrid's gaps of these glasses can miss those of real films by about 2 eV either way. Silica's is 9.9 eV against a measured 8.9 (Afanas'ev and Stesmans, 2000)."], "caution": "Some of these results are doubtful; see the notes after them.", "this_stack": {"electron_barrier_ev": 2.22, "hole_barrier_ev": 2.982, "r2scan_gap_at_one_k_point_ev": 0.474}, "mean_of_all_stacks": {"electron_barrier_ev": 2.305, "hole_barrier_ev": 2.897, "percent_with_a_gap": 90.0}, "partly_crystallised": false, "strongest_bragg_peak_of_the_cations": 0.215, "mean_atom_of_the_channel_faces": {"bonds_to_insulator_anions": 2.062, "bonds_to_insulator_cations": 0.0, "bonds_along_the_face": 0.0, "share_with_under_four_bonds": 0.0}, "largest_force_left_ev_angstrom": 0.081, "quench_ps": 14.1, "structure_from_learned_potential": {"lattice_angstrom": [[11.592, 0.0, 0.0], [0.0, 11.592, 0.0], [0.0, 0.0, 32.18]], "sites_fractional": [["Ge", 0.9927, 0.9677, 0.4599], ["Ge", 0.2819, 0.2831, 0.456], ["Ge", 0.0092, 0.4762, 0.4495], ["Ge", 0.2611, 0.7691, 0.4545], ["Ge", 0.4931, 0.9524, 0.4617], ["Ge", 0.7578, 0.2945, 0.4666], ["Ge", 0.497, 0.4862, 0.4442], ["Ge", 0.7883, 0.7613, 0.4533], ["Ge", 0.1398, 0.3652, 0.4054], ["Sn", 0.3918, 0.1184, 0.4151], ["Ge", 0.1263, 0.8782, 0.4079], ["Sn", 0.3723, 0.6328, 0.4036], ["Ge", 0.6351, 0.3696, 0.4058], ["Sn", 0.8715, 0.1267, 0.4189], ["Ge", 0.6333, 0.8659, 0.4105], ["Sn", 0.8926, 0.6211, 0.403], ["Ge", 0.0004, 0.2479, 0.364], ["Ge", 0.2516, 0.0029, 0.3639], ["Ge", 0.0123, 0.7598, 0.359], ["Ge", 0.2455, 0.4972, 0.3593], ["Ge", 0.5055, 0.2492, 0.3622], ["Ge", 0.7473, 0.0006, 0.365], ["Ge", 0.5104, 0.7573, 0.3601], ["Ge", 0.7485, 0.4981, 0.36], ["Ge", 0.125, 0.125, 0.3167], ["Ge", 0.375, 0.375, 0.3167], ["Ge", 0.125, 0.625, 0.3167], ["Ge", 0.375, 0.875, 0.3167], ["Ge", 0.625, 0.125, 0.3167], ["Ge", 0.875, 0.375, 0.3167], ["Ge", 0.625, 0.625, 0.3167], ["Ge", 0.875, 0.875, 0.3167], ["Ge", 0.0041, 0.9959, 0.2732], ["Ge", 0.2459, 0.2541, 0.2732], ["Ge", 0.0041, 0.4959, 0.2732], ["Ge", 0.2459, 0.7541, 0.2732], ["Ge", 0.5041, 0.9959, 0.2732], ["Ge", 0.7459, 0.2541, 0.2732], ["Ge", 0.5041, 0.4959, 0.2732], ["Ge", 0.7459, 0.7541, 0.2732], ["Ge", 0.125, 0.375, 0.2266], ["Sn", 0.375, 0.125, 0.2266], ["Ge", 0.125, 0.875, 0.2266], ["Sn", 0.375, 0.625, 0.2266], ["Ge", 0.625, 0.375, 0.2266], ["Sn", 0.875, 0.125, 0.2266], ["Ge", 0.625, 0.875, 0.2266], ["Sn", 0.875, 0.625, 0.2266], ["Ge", 0.0041, 0.2541, 0.1801], ["Ge", 0.2459, 0.9959, 0.1801], ["Ge", 0.0041, 0.7541, 0.1801], ["Ge", 0.2459, 0.4959, 0.1801], ["Ge", 0.5041, 0.2541, 0.1801], ["Ge", 0.7459, 0.9959, 0.1801], ["Ge", 0.5041, 0.7541, 0.1801], ["Ge", 0.7459, 0.4959, 0.1801], ["Ge", 0.125, 0.125, 0.1366], ["Ge", 0.375, 0.375, 0.1366], ["Ge", 0.125, 0.625, 0.1366], ["Ge", 0.375, 0.875, 0.1366], ["Ge", 0.625, 0.125, 0.1366], ["Ge", 0.875, 0.375, 0.1366], ["Ge", 0.625, 0.625, 0.1366], ["Ge", 0.875, 0.875, 0.1366], ["Ge", 0.9989, 0.0013, 0.0901], ["Ge", 0.2538, 0.2505, 0.0909], ["Ge", 0.0057, 0.4921, 0.0918], ["Ge", 0.2442, 0.7575, 0.0901], ["Ge", 0.5139, 0.9901, 0.0927], ["Ge", 0.7443, 0.2537, 0.0896], ["Ge", 0.4946, 0.5018, 0.0932], ["Ge", 0.7566, 0.7482, 0.0916], ["Ge", 0.123, 0.3666, 0.0455], ["Sn", 0.3944, 0.1219, 0.0452], ["Ge", 0.123, 0.8832, 0.0433], ["Sn", 0.3691, 0.6256, 0.042], ["Ge", 0.6045, 0.3706, 0.0483], ["Sn", 0.8752, 0.1284, 0.0373], ["Ge", 0.6496, 0.8839, 0.0463], ["Sn", 0.89, 0.6248, 0.042], ["Ge", 0.0323, 0.2369, 0.9893], ["Ge", 0.2375, 0.0246, 0.9998], ["Ge", 0.0191, 0.7556, 0.9919], ["Ge", 0.2163, 0.5076, 0.9977], ["Ge", 0.5059, 0.2534, 0.9906], ["Ge", 0.7885, 0.9681, 0.987], ["Ge", 0.5325, 0.7487, 0.0068], ["Ge", 0.719, 0.506, 0.0083], ["O", 0.544, 0.9524, 0.5117], ["Y", 0.3582, 0.0846, 0.629], ["Ti", 0.5727, 0.6801, 0.6884], ["O", 0.8722, 0.9873, 0.7819], ["Ti", 0.6268, 0.6678, 0.537], ["O", 0.7003, 0.3324, 0.5163], ["O", 0.35, 0.5692, 0.7466], ["O", 0.3296, 0.2403, 0.8633], ["Y", 0.6774, 0.1921, 0.6771], ["O", 0.3523, 0.1858, 0.7851], ["O", 0.9581, 0.9887, 0.862], ["O", 0.7051, 0.4803, 0.878], ["O", 0.2545, 0.5434, 0.8593], ["O", 0.1124, 0.3026, 0.8627], ["Ti", 0.2401, 0.9453, 0.8189], ["O", 0.3195, 0.0919, 0.699], ["O", 0.7812, 0.9958, 0.933], ["O", 0.3079, 0.0297, 0.5656], ["Y", 0.1741, 0.9747, 0.7153], ["O", 0.0393, 0.5299, 0.4991], ["O", 0.7496, 0.669, 0.4951], ["O", 0.9142, 0.188, 0.8269], ["Y", 0.1605, 0.1221, 0.5446], ["O", 0.8004, 0.6761, 0.9033], ["O", 0.3797, 0.6791, 0.8159], ["O", 0.9531, 0.3277, 0.7511], ["O", 0.6299, 0.2373, 0.957], ["O", 0.6887, 0.3588, 0.7174], ["Ti", 0.8493, 0.5723, 0.8631], ["O", 0.0594, 0.3977, 0.6198], ["Ti", 0.9286, 0.2723, 0.6155], ["O", 0.3619, 0.979, 0.8503], ["O", 0.5761, 0.2935, 0.8747], ["O", 0.8204, 0.2674, 0.898], ["O", 0.0137, 0.1648, 0.5867], ["O", 0.6266, 0.6261, 0.9922], ["O", 0.7207, 0.4572, 0.9553], ["Y", 0.9546, 0.0201, 0.634], ["Y", 0.837, 0.7436, 0.6076], ["Y", 0.4091, 0.8737, 0.5552], ["O", 0.6039, 0.6623, 0.7462], ["O", 0.6775, 0.1345, 0.8136], ["Ti", 0.6414, 0.9161, 0.6376], ["O", 0.6798, 0.7754, 0.5683], ["Y", 0.5312, 0.4621, 0.7485], ["Ti", 0.2294, 0.2451, 0.8212], ["O", 0.5132, 0.3949, 0.5753], ["Y", 0.4319, 0.774, 0.7634], ["O", 0.7865, 0.9337, 0.6178], ["O", 0.1089, 0.6267, 0.6308], ["O", 0.192, 0.7929, 0.6866], ["O", 0.4918, 0.5316, 0.8894], ["O", 0.2237, 0.4629, 0.9446], ["Ti", 0.1527, 0.8281, 0.6309], ["O", 0.9458, 0.7095, 0.7683], ["Y", 0.1247, 0.6488, 0.554], ["Y", 0.6902, 0.0066, 0.7559], ["O", 0.1596, 0.1472, 0.9766], ["O", 0.0706, 0.0077, 0.5031], ["O", 0.3096, 0.478, 0.6451], ["O", 0.3638, 0.8698, 0.4759], ["O", 0.3836, 0.3985, 0.4715], ["O", 0.9032, 0.4283, 0.8285], ["Y", 0.7799, 0.0818, 0.8698], ["Ti", 0.7744, 0.6713, 0.7626], ["O", 0.5689, 0.004, 0.8776], ["O", 0.6956, 0.5395, 0.5648], ["Y", 0.4737, 0.3752, 0.6449], ["Ti", 0.7632, 0.4566, 0.6799], ["O", 0.3002, 0.9111, 0.7675], ["O", 0.205, 0.3865, 0.7912], ["O", 0.181, 0.8165, 0.8443], ["O", 0.0171, 0.1801, 0.6695], ["Y", 0.1317, 0.615, 0.9106], ["O", 0.0457, 0.7703, 0.937], ["O", 0.8897, 0.8599, 0.4758], ["O", 0.9856, 0.6865, 0.8546], ["O", 0.65, 0.9968, 0.685], ["O", 0.3929, 0.2909, 0.9585], ["O", 0.3095, 0.7193, 0.9098], ["O", 0.8794, 0.3956, 0.4682], ["Y", 0.4069, 0.5021, 0.5344], ["Y", 0.406, 0.886, 0.913], ["Y", 0.2332, 0.2841, 0.9232], ["O", 0.2131, 0.2527, 0.5019], ["Y", 0.8656, 0.5101, 0.5286], ["O", 0.2341, 0.4894, 0.5618], ["O", 0.7742, 0.8229, 0.7403], ["Ti", 0.4119, 0.1877, 0.7299], ["O", 0.9698, 0.4913, 0.8981], ["O", 0.1714, 0.984, 0.6418], ["O", 0.1599, 0.0901, 0.8245], ["Y", 0.002, 0.5003, 0.7651], ["O", 0.5482, 0.5477, 0.4903], ["O", 0.4984, 0.9448, 0.6128], ["O", 0.1473, 0.6178, 0.7885], ["O", 0.6475, 0.4121, 0.8001], ["O", 0.3015, 0.97, 0.9555], ["Ti", 0.5652, 0.4312, 0.8481], ["O", 0.8889, 0.3785, 0.6683], ["O", 0.2833, 0.2624, 0.6055], ["O", 0.8551, 0.5909, 0.6524], ["O", 0.5011, 0.1947, 0.6516], ["O", 0.0721, 0.8904, 0.7813], ["Y", 0.7842, 0.2889, 0.7843], ["O", 0.7726, 0.6357, 0.8169], ["Ti", 0.0037, 0.5263, 0.6528], ["O", 0.4349, 0.4486, 0.8118], ["O", 0.9768, 0.9324, 0.7], ["O", 0.9396, 0.6393, 0.5652], ["Ti", 0.6932, 0.3358, 0.9183], ["O", 0.4319, 0.7359, 0.6934], ["Y", 0.6272, 0.6342, 0.9217], ["O", 0.2208, 0.7013, 0.4997], ["O", 0.0324, 0.291, 0.9382], ["O", 0.4708, 0.6789, 0.5494], ["Ti", 0.3808, 0.6361, 0.8704], ["O", 0.7568, 0.8845, 0.8538], ["O", 0.0782, 0.5257, 0.7031], ["Ti", 0.9666, 0.3452, 0.8765], ["O", 0.8491, 0.3664, 0.5773], ["O", 0.5288, 0.7927, 0.9544], ["Ti", 0.9666, 0.1941, 0.7216], ["O", 0.4247, 0.3392, 0.7146], ["O", 0.5708, 0.5281, 0.6782], ["Ti", 0.0739, 0.7419, 0.8111], ["Ti", 0.6071, 0.8749, 0.8475], ["O", 0.1207, 0.6225, 0.9837], ["O", 0.8807, 0.8469, 0.9785], ["O", 0.2436, 0.7851, 0.5879], ["Ti", 0.289, 0.5216, 0.7987], ["O", 0.5552, 0.1421, 0.7404], ["O", 0.675, 0.3709, 0.6336], ["Y", 0.487, 0.1385, 0.8366], ["Y", 0.897, 0.8421, 0.9035], ["Ti", 0.2164, 0.4005, 0.6085], ["O", 0.6649, 0.7614, 0.6535], ["O", 0.5641, 0.8931, 0.7922], ["Ti", 0.6754, 0.3854, 0.5743], ["O", 0.0627, 0.1082, 0.7531], ["O", 0.8175, 0.1712, 0.631], ["O", 0.81, 0.1548, 0.7295], ["O", 0.0045, 0.8416, 0.6121], ["Y", 0.2497, 0.6149, 0.6888], ["Ti", 0.995, 0.0603, 0.813], ["O", 0.532, 0.7564, 0.8743], ["O", 0.815, 0.5423, 0.734], ["Ti", 0.9293, 0.8718, 0.7481]]}, "structure_after_r2scan": {"lattice_angstrom": [[11.592, 0.0, 0.0], [0.0, 11.592, 0.0], [0.0, 0.0, 32.18]], "sites_fractional": [["Ge", 0.9858, 0.9601, 0.4588], ["Ge", 0.2742, 0.2826, 0.4561], ["Ge", 0.0024, 0.4798, 0.4485], ["Ge", 0.2622, 0.7519, 0.4555], ["Ge", 0.4822, 0.9503, 0.4616], ["Ge", 0.7551, 0.2954, 0.4647], ["Ge", 0.491, 0.4821, 0.4444], ["Ge", 0.7812, 0.7572, 0.4524], ["Ge", 0.1353, 0.3659, 0.4058], ["Sn", 0.3856, 0.1182, 0.4157], ["Ge", 0.1231, 0.8676, 0.4098], ["Sn", 0.3736, 0.627, 0.4021], ["Ge", 0.6313, 0.3684, 0.4061], ["Sn", 0.869, 0.1239, 0.4195], ["Ge", 0.6257, 0.864, 0.4117], ["Sn", 0.8867, 0.6215, 0.4022], ["Ge", 0.9979, 0.2472, 0.3638], ["Ge", 0.2479, 0.9977, 0.3643], ["Ge", 0.0104, 0.7571, 0.3583], ["Ge", 0.242, 0.4949, 0.3586], ["Ge", 0.5032, 0.247, 0.3619], ["Ge", 0.7435, 0.9987, 0.3651], ["Ge", 0.509, 0.7562, 0.3593], ["Ge", 0.7451, 0.4959, 0.3595], ["Ge", 0.125, 0.125, 0.3167], ["Ge", 0.375, 0.375, 0.3167], ["Ge", 0.125, 0.625, 0.3167], ["Ge", 0.375, 0.875, 0.3167], ["Ge", 0.625, 0.125, 0.3167], ["Ge", 0.875, 0.375, 0.3167], ["Ge", 0.625, 0.625, 0.3167], ["Ge", 0.875, 0.875, 0.3167], ["Ge", 0.0041, 0.9959, 0.2732], ["Ge", 0.2459, 0.2541, 0.2732], ["Ge", 0.0041, 0.4959, 0.2732], ["Ge", 0.2459, 0.7541, 0.2732], ["Ge", 0.5041, 0.9959, 0.2732], ["Ge", 0.7459, 0.2541, 0.2732], ["Ge", 0.5041, 0.4959, 0.2732], ["Ge", 0.7459, 0.7541, 0.2732], ["Ge", 0.125, 0.375, 0.2266], ["Sn", 0.375, 0.125, 0.2266], ["Ge", 0.125, 0.875, 0.2266], ["Sn", 0.375, 0.625, 0.2266], ["Ge", 0.625, 0.375, 0.2266], ["Sn", 0.875, 0.125, 0.2266], ["Ge", 0.625, 0.875, 0.2266], ["Sn", 0.875, 0.625, 0.2266], ["Ge", 0.0041, 0.2541, 0.1801], ["Ge", 0.2459, 0.9959, 0.1801], ["Ge", 0.0041, 0.7541, 0.1801], ["Ge", 0.2459, 0.4959, 0.1801], ["Ge", 0.5041, 0.2541, 0.1801], ["Ge", 0.7459, 0.9959, 0.1801], ["Ge", 0.5041, 0.7541, 0.1801], ["Ge", 0.7459, 0.4959, 0.1801], ["Ge", 0.125, 0.125, 0.1366], ["Ge", 0.375, 0.375, 0.1366], ["Ge", 0.125, 0.625, 0.1366], ["Ge", 0.375, 0.875, 0.1366], ["Ge", 0.625, 0.125, 0.1366], ["Ge", 0.875, 0.375, 0.1366], ["Ge", 0.625, 0.625, 0.1366], ["Ge", 0.875, 0.875, 0.1366], ["Ge", 0.9965, 0.0023, 0.0906], ["Ge", 0.2532, 0.252, 0.0917], ["Ge", 0.0037, 0.4944, 0.092], ["Ge", 0.2408, 0.7595, 0.0908], ["Ge", 0.5108, 0.9928, 0.0933], ["Ge", 0.7421, 0.2543, 0.0902], ["Ge", 0.4937, 0.5028, 0.0937], ["Ge", 0.7544, 0.7499, 0.0918], ["Ge", 0.1258, 0.372, 0.0468], ["Sn", 0.3894, 0.1223, 0.0453], ["Ge", 0.1176, 0.8837, 0.0438], ["Sn", 0.3661, 0.6276, 0.0429], ["Ge", 0.6038, 0.3726, 0.0492], ["Sn", 0.8714, 0.1301, 0.0377], ["Ge", 0.6439, 0.8846, 0.0471], ["Sn", 0.8851, 0.6249, 0.0414], ["Ge", 0.0299, 0.2438, 0.994], ["Ge", 0.2306, 0.0262, 0.0014], ["Ge", 0.0108, 0.7588, 0.9934], ["Ge", 0.2126, 0.5139, 0.9984], ["Ge", 0.4973, 0.2597, 0.9934], ["Ge", 0.78, 0.9701, 0.9888], ["Ge", 0.5282, 0.7495, 0.0086], ["Ge", 0.7141, 0.5081, 0.0087], ["O", 0.5277, 0.9553, 0.5124], ["Y", 0.3438, 0.0845, 0.6292], ["Ti", 0.5514, 0.6762, 0.6881], ["O", 0.852, 0.9811, 0.7819], ["Ti", 0.6156, 0.6669, 0.5352], ["O", 0.6915, 0.3392, 0.5135], ["O", 0.3308, 0.5636, 0.7473], ["O", 0.3128, 0.236, 0.8664], ["Y", 0.6593, 0.1897, 0.676], ["O", 0.3356, 0.184, 0.7878], ["O", 0.9396, 0.9867, 0.8623], ["O", 0.6883, 0.479, 0.8787], ["O", 0.2374, 0.5433, 0.8604], ["O", 0.0957, 0.3, 0.8656], ["Ti", 0.2226, 0.9435, 0.8197], ["O", 0.3029, 0.0896, 0.6997], ["O", 0.7697, 0.9966, 0.9346], ["O", 0.2918, 0.0315, 0.5663], ["Y", 0.1541, 0.973, 0.7152], ["O", 0.0263, 0.5402, 0.498], ["O", 0.7415, 0.6615, 0.4934], ["O", 0.8911, 0.181, 0.8251], ["Y", 0.1441, 0.1187, 0.5429], ["O", 0.7848, 0.6754, 0.9046], ["O", 0.3639, 0.6756, 0.8161], ["O", 0.9315, 0.3266, 0.7515], ["O", 0.6154, 0.2404, 0.9573], ["O", 0.6687, 0.3564, 0.7162], ["Ti", 0.8363, 0.5756, 0.8634], ["O", 0.044, 0.3914, 0.6222], ["Ti", 0.911, 0.2709, 0.614], ["O", 0.3448, 0.9744, 0.8513], ["O", 0.5629, 0.2915, 0.8751], ["O", 0.8091, 0.268, 0.8991], ["O", 0.9992, 0.1613, 0.5865], ["O", 0.621, 0.6277, 0.9935], ["O", 0.7093, 0.459, 0.9558], ["Y", 0.937, 0.0189, 0.6336], ["Y", 0.8193, 0.7392, 0.6074], ["Y", 0.395, 0.8754, 0.5547], ["O", 0.5832, 0.6587, 0.746], ["O", 0.6573, 0.1302, 0.8142], ["Ti", 0.6242, 0.9133, 0.6382], ["O", 0.6752, 0.7755, 0.5646], ["Y", 0.5106, 0.4582, 0.7477], ["Ti", 0.211, 0.2421, 0.8243], ["O", 0.4959, 0.4051, 0.5722], ["Y", 0.4134, 0.7724, 0.7638], ["O", 0.7687, 0.9298, 0.6186], ["O", 0.0918, 0.621, 0.6312], ["O", 0.1722, 0.7917, 0.6867], ["O", 0.4755, 0.5304, 0.89], ["O", 0.216, 0.4697, 0.9454], ["Ti", 0.1352, 0.8277, 0.6307], ["O", 0.9248, 0.7057, 0.7689], ["Y", 0.1086, 0.6475, 0.5539], ["Y", 0.6703, 0.0036, 0.7559], ["O", 0.1518, 0.1496, 0.9795], ["O", 0.0628, 0.9973, 0.5028], ["O", 0.2933, 0.4828, 0.647], ["O", 0.3533, 0.8645, 0.4757], ["O", 0.3734, 0.4, 0.4715], ["O", 0.89, 0.4292, 0.8318], ["Y", 0.7633, 0.0803, 0.8704], ["Ti", 0.753, 0.6676, 0.7628], ["O", 0.5521, 0.0014, 0.8789], ["O", 0.6841, 0.5418, 0.5645], ["Y", 0.4526, 0.3715, 0.6417], ["Ti", 0.7413, 0.4528, 0.6775], ["O", 0.281, 0.9099, 0.7681], ["O", 0.1899, 0.3818, 0.7941], ["O", 0.1628, 0.813, 0.844], ["O", 0.9992, 0.1753, 0.671], ["Y", 0.1201, 0.618, 0.9123], ["O", 0.0333, 0.7725, 0.9381], ["O", 0.8806, 0.8559, 0.4757], ["O", 0.9662, 0.6867, 0.8548], ["O", 0.6326, 0.9939, 0.6856], ["O", 0.3795, 0.301, 0.9639], ["O", 0.2967, 0.7199, 0.9103], ["O", 0.8773, 0.3943, 0.4679], ["Y", 0.3783, 0.5248, 0.5304], ["Y", 0.3945, 0.8852, 0.9143], ["Y", 0.2227, 0.2885, 0.9264], ["O", 0.2001, 0.2505, 0.501], ["Y", 0.8517, 0.5078, 0.5272], ["O", 0.2154, 0.4898, 0.5635], ["O", 0.7534, 0.8186, 0.7399], ["Ti", 0.3915, 0.1847, 0.7321], ["O", 0.957, 0.4964, 0.9011], ["O", 0.153, 0.9822, 0.6423], ["O", 0.1412, 0.0872, 0.8256], ["Y", 0.9788, 0.4997, 0.7651], ["O", 0.5326, 0.5547, 0.49], ["O", 0.4816, 0.9417, 0.613], ["O", 0.1282, 0.6151, 0.7884], ["O", 0.6289, 0.409, 0.7997], ["O", 0.292, 0.9748, 0.9561], ["Ti", 0.5506, 0.4295, 0.8484], ["O", 0.8675, 0.3745, 0.6673], ["O", 0.2787, 0.2718, 0.6099], ["O", 0.8352, 0.5874, 0.653], ["O", 0.4904, 0.1918, 0.6471], ["O", 0.0522, 0.8858, 0.7806], ["Y", 0.763, 0.2837, 0.7836], ["O", 0.7542, 0.6334, 0.8178], ["Ti", 0.9841, 0.5224, 0.6526], ["O", 0.4173, 0.4463, 0.8129], ["O", 0.9574, 0.9298, 0.7002], ["O", 0.926, 0.6321, 0.567], ["Ti", 0.6804, 0.3374, 0.9187], ["O", 0.4112, 0.7328, 0.6944], ["Y", 0.6116, 0.6325, 0.9225], ["O", 0.242, 0.671, 0.5017], ["O", 0.024, 0.2989, 0.9432], ["O", 0.4622, 0.6855, 0.5508], ["Ti", 0.3657, 0.6345, 0.8708], ["O", 0.7397, 0.8832, 0.8556], ["O", 0.0552, 0.5242, 0.7035], ["Ti", 0.9528, 0.3513, 0.8802], ["O", 0.8355, 0.3646, 0.5766], ["O", 0.5169, 0.7917, 0.9562], ["Ti", 0.9466, 0.1915, 0.7222], ["O", 0.4075, 0.3321, 0.7135], ["O", 0.5491, 0.5246, 0.6779], ["Ti", 0.0553, 0.7399, 0.8106], ["Ti", 0.5905, 0.8734, 0.8481], ["O", 0.1152, 0.6278, 0.9854], ["O", 0.8702, 0.8477, 0.9806], ["O", 0.224, 0.7846, 0.5867], ["Ti", 0.2721, 0.5187, 0.8], ["O", 0.5362, 0.1396, 0.7401], ["O", 0.6553, 0.3719, 0.6314], ["Y", 0.4695, 0.1361, 0.8383], ["Y", 0.8817, 0.8422, 0.9052], ["Ti", 0.2006, 0.4045, 0.6107], ["O", 0.643, 0.7573, 0.6525], ["O", 0.5462, 0.89, 0.7928], ["Ti", 0.6528, 0.3884, 0.5714], ["O", 0.0424, 0.1051, 0.7539], ["O", 0.8016, 0.168, 0.6306], ["O", 0.7901, 0.1516, 0.7299], ["O", 0.9865, 0.8385, 0.6127], ["Y", 0.2274, 0.6131, 0.6905], ["Ti", 0.9749, 0.0561, 0.8124], ["O", 0.5167, 0.755, 0.8752], ["O", 0.7941, 0.54, 0.7345], ["Ti", 0.9088, 0.8665, 0.7477]]}, "definitions": "The barrier for holes is the channel's valence edge less the insulator's, and that for electrons is the insulator's conduction edge less the channel's. By our own rule, the glass's valence edge passes over one filled level for every 20 anions, which in oxides usually puts it 0.2 to 0.7 eV under the highest, and with nitrogen can put it further. Its conduction edge passes over up to as many empty levels that are spread over fewer than ten atoms.", "notes_on_the_results": {"caveats": ["The channel has next to no gap in this calculation, and any that the real one has would lower the barrier for electrons."]}, "run_times": ["r²SCAN and HSE06 on the channel's crystal in our DFT code (8 atoms): 55 s on 16 vCPUs (Intel Xeon).", "melt, quench and vibrations of the glass with PET-MAD, 6 runs (99 atoms): 2,020 to 2,360 s each on 4 vCPUs (AMD EPYC).", "r²SCAN relaxation of the glass in our DFT code, 6 runs (99 atoms): 101 to 805 s each on 16 vCPUs (AMD EPYC, Intel Xeon).", "levels of the glass in our DFT code, once with HSE06 and twice with dielectric-dependent PBE0, 6 runs (99 atoms): 215 to 1,195 s each on 16 vCPUs (AMD EPYC, Intel Xeon).", "melt and quench of the insulator on the channel with PET-MAD, 10 runs (236 atoms): 1,114 to 2,217 s each on 16 vCPUs (AMD EPYC).", "r²SCAN relaxation of the stack in our DFT code, 10 runs (236 atoms): 266 to 1,112 s each on 16 vCPUs (AMD EPYC, Intel Xeon)."]}